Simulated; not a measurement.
{"formula": "NiGaS2", "space_group": "R3m", "property": "Bader charges", "method": {"name": "r²SCAN, with Bader's analysis of the density", "program": "our DFT code", "known_error": "In our tests on over 100 crystals, our DFT code's and VASP's mean charges of an element differed by 0.01 e in the median, and by about 0.3 e at most, in perchlorates, where our DFT code's match a calculation with all the electrons."}, "notes": ["Sites are numbered by element in the order of the structure's list, and are given only where an element's atoms differ by 0.05 e or more.", "A Bader charge is not an oxidation state: in a salt it's usually smaller, and in an alloy it also counts how the atoms share the space.", "Our own script averages the atoms' charges, and gives any maximum of the density on a bond between two like atoms of a non-metal or metalloid to those atoms.", "Electrons between the atoms, as in an electride, count as an atom's unless the density has a maximum there."], "structure": {"cell": {"a": 3.636, "c": 18.451}, "sites": [["Ni", "3a", 0, 0, 0], ["Ga", "3a", 0, 0, 0.4857], ["S", "3a", 0, 0, 0.3645], ["S", "3a", 0, 0, 0.8768]], "relaxed_in": "r²SCAN", "starting_structure": "a calculated one from the Alexandria database"}, "values": {"mean_charges_e": {"Ni": 0.47, "Ga": 1.2, "S": -0.83}, "charges_of_unlike_sites_e": {"S1": -0.77, "S2": -0.9}, "mean_basin_volumes_Å3": {"Ni": 12.9, "Ga": 12.9, "S": 22.3}}, "ground_state": {"method": "r²SCAN", "program": "our DFT code", "energy_above_hull_meV_per_atom": 96, "magnetic_order": "none"}, "run_times": {"this_property": ["Our DFT code, r²SCAN single point with Bader charges (4 atoms, 2,916 k-points): 31 s on 4 vCPUs (Intel Xeon)."]}}